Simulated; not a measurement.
{"formula": "CaPtGe2", "space_group": "Immm", "property": "Seebeck coefficient against doping and temperature", "of": {"carriers": "holes"}, "method": {"name": "Boltzmann equation at a constant relaxation time, on r²SCAN's bands with spin–orbit coupling", "program": "The DFT code and BoltzTraP2 26.3.1", "known_error": "In our tests on six undoped semimetals at 300 K, it had the wrong sign in four, and missed the measured coefficients by 9 to 177 μV/K. In later tests with the DFT code on ScAs and WSi₂, whose bands overlap by over 1 eV, it had the right signs, and missed their small coefficients by up to 7 μV/K. Our only test on a doped crystal whose bands overlap by over 0.1 eV in r²SCAN was Cu₃SbSe₄, which is really a semiconductor, and there it missed measured coefficients by up to 340 μV/K. Our checks add no k-points between the lines that a note describes, so a value can occasionally be off by several times what they show, above all where many bands cross near an edge, as in a supercell."}, "notes": ["Each mass is that of one parabolic band with as many holes and the same conductivity or Seebeck coefficient. Those are of the holes alone, and count the undoped crystal's own among them. The Seebeck mass is null where no such band was found.", "The values without an axis are for grains of all orientations side by side.", "While one sign of carrier conducts, the coefficient depends on how the relaxation time changes with energy, and not on its length. The second set of values has scattering in proportion to the density of states, which in doped crystals missed measurements by more, nearly always falling short, and sometimes had the wrong sign. Among undoped semimetals it had the measured sign in CoSi, NbP, NbAs, TaAs and ScAs, but on r²SCAN's bands not in Fe₂VAl.", "Doping only moves the Fermi level in the static crystal's bands, which is crude at 10²¹ per cm³. Phonon drag and polarons are left out, and whether the crystal can be so doped or so heated isn't calculated."], "caution": "Some of these results are doubtful; see the notes after them.", "values": {"net_doping_per_cm3": [1e+18, 1e+19, 1e+20, 1e+21], "seebeck_coefficient_microvolt_per_K": {"300 K": [-7, -7, -8, -10], "600 K": [-11, -11, -12, -14], "900 K": [-14, -14, -14, -16]}, "seebeck_coefficient_with_scattering_by_density_of_states_microvolt_per_K": {"300 K": [-9, -9, -9, -4], "600 K": [-6, -7, -7, -4], "900 K": [-7, -7, -7, -7]}, "seebeck_coefficient_by_axis_microvolt_per_K": {"a": {"300 K": [-2, -2, -2, -4], "600 K": [-4, -4, -4, -5], "900 K": [-5, -5, -5, -6]}, "b": {"300 K": [-12, -12, -12, -13], "600 K": [-15, -15, -15, -19], "900 K": [-15, -15, -15, -16]}, "c": {"300 K": [-16, -16, -17, -24], "600 K": [-26, -26, -27, -33], "900 K": [-33, -33, -34, -40]}}, "conductivity_over_relaxation_time_1e18_per_ohm_m_s": {"300 K": [250, 250, 250, 230], "600 K": [240, 240, 240, 230], "900 K": [240, 240, 240, 230]}, "conductivity_over_relaxation_time_by_axis_1e18_per_ohm_m_s": {"a": {"300 K": [430, 430, 430, 420], "600 K": [430, 430, 430, 420], "900 K": [430, 430, 430, 420]}, "b": {"300 K": [110, 110, 110, 100], "600 K": [110, 110, 110, 100], "900 K": [110, 110, 110, 100]}, "c": {"300 K": [200, 200, 200, 170], "600 K": [190, 190, 190, 170], "900 K": [190, 190, 190, 170]}}, "undoped_seebeck_coefficient_microvolt_per_K": {"300 K": -7, "600 K": -11, "900 K": -14}, "undoped_seebeck_coefficient_with_scattering_by_density_of_states_microvolt_per_K": {"300 K": -9, "600 K": -6, "900 K": -7}, "undoped_seebeck_coefficient_by_axis_microvolt_per_K": {"a": {"300 K": -2, "600 K": -4, "900 K": -5}, "b": {"300 K": -11, "600 K": -15, "900 K": -15}, "c": {"300 K": -16, "600 K": -26, "900 K": -33}}, "undoped_conductivity_over_relaxation_time_1e18_per_ohm_m_s": {"300 K": 250, "600 K": 240, "900 K": 240}, "undoped_conductivity_over_relaxation_time_by_axis_1e18_per_ohm_m_s": {"a": {"300 K": 430, "600 K": 430, "900 K": 430}, "b": {"300 K": 110, "600 K": 110, "900 K": 110}, "c": {"300 K": 200, "600 K": 190, "900 K": 190}}, "undoped_carriers_of_each_sign_per_cm3": {"300 K": 3.9e+21, "600 K": 3.9e+21, "900 K": 3.9e+21}, "fermi_level_below_the_valence_band_top_eV": {"300 K": [1.27, 1.27, 1.28, 1.34], "600 K": [1.27, 1.28, 1.28, 1.34], "900 K": [1.28, 1.28, 1.28, 1.34]}, "conductivity_mass_in_electron_masses": {"300 K": [0.83, 0.83, 0.84, 0.93], "600 K": [0.82, 0.82, 0.83, 0.91], "900 K": [0.82, 0.82, 0.83, 0.9]}, "seebeck_mass_in_electron_masses": {"300 K": [null, null, null, null], "600 K": [null, null, null, null], "900 K": [null, null, 0.12, 0.18]}, "overlap_of_these_bands_eV": 2.03}, "structure": {"cell": {"a": 4.417, "b": 8.851, "c": 16.109}, "sites": [["Ca", "4g", 0, 0.247, 0], ["Ca", "4i", 0, 0, 0.2028], ["Pt", "8l", 0, 0.2505, 0.3517], ["Ge", "4i", 0, 0, 0.4229], ["Ge", "4j", 0.5, 0, 0.0748], ["Ge", "8l", 0, 0.3511, 0.1974]], "relaxed_in": "r²SCAN", "starting_structure": "a calculated one from the Materials Project"}, "ground_state": {"method": "r²SCAN", "program": "dft", "energy_above_hull_meV_per_atom": 0, "magnetic_order": "none"}, "notes_on_the_results": {"notes": ["The undoped crystal's own electrons and holes change the coefficient by 10 μV/K or more up to 10²¹ per cm³ at 300 K, up to 10²¹ at 600 K and up to 10²¹ at 900 K, and the second set's often at heavier doping and lower temperature too. Those values, of which some even have their sign reversed, hang on the overlap, and on giving electrons and holes the same relaxation time. HSE06 gives these bands no gap.", "The bands have an overlap of 2.03 eV, against an overlap of 1.97 eV without spin–orbit coupling. A narrow gap or an overlap can change much with the method, and these results with it.", "Within 0.3 eV of their top, the valence bands have maxima at a point near k = (0.05, 0, 1) (2 valleys). Here k is in the reciprocal axes of the conventional cell. Valleys with a barrier of under 15 meV between them count as one. Where two bands cross, the interpolation can make the crossing look like a valley.", "The sums count the calculated bands' states within 1.2 eV of the band edges, with BoltzTraP2's limit on the Fermi function's argument (fd._FD_XMAX) set to 60. For the second set, our script finds the mean squared velocity at each energy in bins of 0.005 meV, on up to eight randomly shifted k-meshes.", "BoltzTraP2 interpolated the bands from 2,446 k-points that symmetry leaves distinct, and misses further points in and around the overlap by about 4 meV. The crystal's lattice planes lie up to 8.1 Å apart, so each k-point near a band edge was put on a line of 12 across the zone, at right angles to those planes. As a check, the sums were repeated with lines of half as many, and with a Fourier series that is smoother from one line to the next, and on a coarser mesh of the interpolated bands, each time with other random shifts. That changes the given tables of Seebeck coefficients and conductivities by 2% or less, with a coefficient's size taken as at least 86 μV/K and at most 500. Any that it changes by over 5%, or doesn't give, is null, as is an axis's coefficient wherever its conductivity is. So is any mass or power factor that rests on one, or itself changes by over 10%, or whose best doping isn't settled.", "If the real crystal has a gap, even HSE06 may leave it too narrow or closed, since the structure was relaxed without one, which can move the bonds that set it.", "The undoped values hang on the overlap, and the coefficient above all on the assumption that electrons and holes have the same relaxation time.", "No doping that was calculated gives the coefficient the carriers' own sign, so they have no power factor.", "The remaining notes are on the crystal's structure and ground state.", "Learned potentials relaxed some other structures of this formula and put them higher, and DFT didn't calculate them, so one may still be lower."]}, "run_times": {"this_property": ["r²SCAN+SOC single point with band energies, 7 runs (16 atoms, 192 k-points): from 61 s (bands at 30 k-points) to 2.2 min (bands at 132 k-points) on 16 vCPUs (AMD EPYC), summing to 12 min.", "r²SCAN+SOC single point with band energies, 10 runs (16 atoms, 192 k-points): from 2.7 min (bands at 174 k-points) to 8.7 min (bands at 175 k-points) on 16 vCPUs (Intel Xeon), summing to 55 min.", "BoltzTraP2, band interpolation and Boltzmann transport, 4 runs (16 atoms, 18 bands): from 45 s to 1.9 min (both of those: 2,446 irreducible k-points) on 4 vCPUs (AMD EPYC), summing to 5.4 min.", "BoltzTraP2, band interpolation and search for valleys (16 atoms, 18 bands, 708 irreducible k-points): 12 s on 4 vCPUs (AMD EPYC).", "Together these used 18 vCPU-hours."]}}